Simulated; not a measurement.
{"formula": "W2MoSe6", "space_group": "P3m1", "property": "effective masses", "method": {"name": "r²SCAN+rVV10 without spin–orbit coupling or phonons, as the bare bands' conductivity masses, averaged over each edge's carriers at 300 K", "program": "The DFT code and BoltzTraP2 26.3.1", "known_error": "In our tests against HSE06 with spin–orbit coupling, r²SCAN's mean masses were 8% off for the electrons of 12 semiconductors and 13% off for the holes of nine, which were mostly too light."}, "notes": ["A carrier's mass is the harmonic mean over directions.", "The distance to the next band is the least at one k-point, among the states within 0.1 eV of the edge.", "Spin–orbit coupling on its heavy atoms can change the masses markedly.", "Coordinates of k are in the reciprocal axes of the conventional cell.", "The remaining notes are on the crystal's structure and ground state.", "The gap in r²SCAN+rVV10 is typically 20 to 30% too narrow, by our tests."], "caution": "Some of these results are doubtful; see the notes after them.", "values": {"electron_mass_mₑ": 0.73, "electron_masses_by_direction_mₑ": {"in the ab plane": 0.62, "along c": 1.1}, "electron_density_of_states_mass_mₑ": 2.6, "effective_density_of_conduction_states_at_300_K_per_cm3": 1.1e+20, "conduction_bottom_at": "near k = (0.18, 0.18, 0)", "distance_to_the_next_conduction_band_eV": 0.17, "hole_mass_mₑ": 1.2, "hole_masses_by_direction_mₑ": {"in the ab plane": 0.89, "along c": 3.8}, "hole_density_of_states_mass_mₑ": 1.1, "effective_density_of_valence_states_at_300_K_per_cm3": 2.8e+19, "valence_top_at": "A", "distance_to_the_next_valence_band_eV": 0.17}, "structure": {"cell": {"a": 3.301, "c": 20.304}, "sites": [["W", "1a", 0, 0, 0], ["W", "1b", "1/3", "2/3", 0.3237], ["Mo", "1a", 0, 0, 0.6469], ["Se", "1a", 0, 0, 0.2417], ["Se", "1a", 0, 0, 0.4057], ["Se", "1b", "1/3", "2/3", 0.082], ["Se", "1b", "1/3", "2/3", 0.5652], ["Se", "1b", "1/3", "2/3", 0.7286], ["Se", "1b", "1/3", "2/3", 0.918]], "relaxed_in": "r²SCAN+rVV10", "starting_structure": "a calculated one from the Alexandria database"}, "ground_state": {"method": "r²SCAN+rVV10", "program": "dft", "energy_above_hull_meV_per_atom": 11, "magnetic_order": "none"}, "notes_on_the_results": {"notes": ["HSE06 puts the conduction bottom at K, so the electrons' masses may differ from these.", "The remaining notes are on the crystal's structure and ground state.", "The crystal lies 11 meV per atom above another structure of this formula, one from our own calculations in space group Cmcm."]}, "run_times": {"this_property": ["r²SCAN+rVV10 single point with band energies, 2 runs (9 atoms, 98 k-points): 10 s (bands at 1 k-point) and 26 s (bands at 40 k-points) on 4 vCPUs (AMD EPYC).", "r²SCAN+rVV10 single point with band energies, 4 runs (9 atoms, 98 k-points): from 15 s (bands at 237 k-points) to 34 s (bands at 320 k-points) on 16 vCPUs (AMD EPYC), summing to 86 s.", "BoltzTraP2, band interpolation and Boltzmann transport (9 atoms, 6 bands, 422 irreducible k-points): 5 s on 4 vCPUs (AMD EPYC).", "Together these used 26 vCPU-minutes."]}}